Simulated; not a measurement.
{"property": "how strain changes a hop's barrier", "host": "bcc W", "formula": "W", "defect": "Mn on a site of W paired with a vacancy of W", "symbol": "Mn_W–v_W", "method": "Plane-wave PAW DFT, in a supercell of 128 sites with 4×4×4 k-points, Methfessel–Paxton smearing of 0.2 eV and the defect's own symmetry, at 0 K and without vibrations, dispersion or spin–orbit coupling. The starts are the lowest form and the highest saddle of the lowest path for long-range travel that a search with elastic bands had found in r²SCAN, without strain and with an older build. That path keeps the vacancy within 4.5 Å of the guest. PBEsol relaxed the atoms to 0.005 eV/Å without strain, and to 0.01 at each strain of the series. The saddle, to twice those forces, came from a minimum-mode search on 2×2×2 k-points that tested its curvature and order once but not its ends, and was mostly followed by relaxations across that mode and our own Newton steps along it. r²SCAN and RPBE each moved the atoms again, without strain. Each method has its own lattice and elastic constants, and its cutoff's middle is 390 eV in PBEsol, 570 eV in r²SCAN and 390 eV in RPBE. Each relaxed cell was searched for lower electronic states of that symmetry. A strained one starts from the unstrained structure and magnetic order, so another form may come lower under strain. Dipoles come from the stress less the perfect supercell's, averaged over the defect's own symmetry.", "known_error": "This kind missed its check against measurements. The main methods missed five measured migration volumes, all small and four of them in metals, by 93% of their mean size on average, and one in its sign. PBEsol came within 15% on average of ten activation volumes of diffusion in Cu, Ag, Au and Al, but those are mostly the vacancy's formation. Five interstitials' anisotropies at rest in bcc metals came within 4% on average, though four were measured only as one range. No compound or saddle's anisotropy was checked. The k-mesh suits the barrier and the migration volume, in which its error mostly cancels, but is coarse for each state's own relaxation volume and dipole. ", "definitions": "Strain and stress are positive in tension. The conventional cell's a lies along x and its b in the plane of x and y, and tensors are listed as xx, yy, zz, yz, xz and xy. The elastic dipole is minus the formation energy's slope in the strain, with the atoms' chemical potentials fixed. The relaxation volume is that energy's slope in the pressure, where 1 Å³ is 6.24 meV/GPa. It's the crystal's change of volume at a fixed number of sites. An atom's listed neighbours are only its nearest, and may leave out bonds that are over about a tenth longer. So these volumes and the series leave out the new site that a vacancy's atom may take elsewhere, which its formation volume and enthalpy would include. The barrier is the saddle's energy over the lowest form's, which needn't lie beside it, and leaves out the defect's formation. The migration dipole is the saddle's less the mean over the lowest form's orientations, and a positive migration volume means that pressure raises the barrier. Under biaxial strain the crystal is a film on the named plane with a free face, and under uniaxial stress a bar along the named direction with free sides, both by linear elasticity. Slopes are for the printed orientation under each equivalent plane or direction. The series takes at each sign the one that lowers the energy most, as if the defect could turn, and does so for the form and the saddle separately, so it gives the easiest copy of this hop, which needn't be enough for long-range travel. The barrier's slopes hold only while a strain splits the lowest form's orientations by less than kT.", "notes": ["At a volume change of -1.5% in PBEsol, the lowest form may have changed its form, as its spin moved.", "At a volume change of +1.5% in PBEsol, the lowest form may have changed its form, as its spin moved.", "At a biaxial strain of -2% in PBEsol, the lowest form may have changed its form, as its spin moved.", "At a biaxial strain of -1% in PBEsol, the lowest form may have changed its form, as its spin moved.", "At a biaxial strain of +2% in PBEsol, the lowest form may have changed its form, as its spin moved.", "At a volume change of -1.5% in PBEsol, the saddle may have changed its form, as its spin moved.", "At a volume change of +1.5% in PBEsol, the saddle may have changed its form, as its spin moved.", "At a biaxial strain of -2% in PBEsol, the saddle may have changed its form, as its spin moved.", "At a biaxial strain of -1% in PBEsol, the saddle may have changed its form, as its spin moved.", "At a biaxial strain of +1% in PBEsol, the saddle may have changed its form, as its spin moved.", "At a biaxial strain of +2% in PBEsol, the saddle may have changed its form, as its spin moved."], "host_crystal": {"space_group": "Im-3m", "a_b_c_Å": {"PBEsol": [3.154, 3.154, 3.154], "r²SCAN": [3.169, 3.169, 3.169], "RPBE": [3.197, 3.197, 3.197]}, "volume_per_atom_Å3": {"PBEsol": 15.69, "r²SCAN": 15.91, "RPBE": 16.34}, "bulk_modulus_GPa": {"PBEsol": 322, "r²SCAN": 319, "RPBE": 293}, "elastic_constants_in_PBEsol_GPa": {"C11": 549, "C12": 209, "C44": 149}}, "lowest_form": {"structure_in_PBEsol": {"point_group_within_0.04_Å": "3m", "in_words": "One Mn has 7 W at 2.67 to 2.71 Å, and lies on a site of W, which in the perfect crystal has 8 neighbours at a mean 2.73 Å. A site of W, which in the perfect crystal has 8 neighbours at a mean 2.73 Å, is empty, with 7 W at 2.68 to 2.70 Å and 1 Mn at 2.76 Å from its middle. The largest moments, in μB, are 1.42 on Mn.", "nearest_atoms_Å": ["Mn -0.80 -0.80 0.80", "W -2.34 -2.34 2.34", "W 2.33 -0.75 0.75", "W -0.75 2.33 0.75", "W -0.75 -0.75 -2.33", "W -2.33 -2.33 -0.79", "W 0.79 -2.33 2.33", "W -2.33 0.79 2.33", "W 2.35 -0.77 -2.35", "W 2.35 2.35 0.77", "W -0.77 2.35 -2.35", "W -2.32 0.78 -0.78", "W 0.78 0.78 2.32", "W 2.36 2.36 -2.36", "W 0.78 -2.32 -0.78"]}, "change_in_the_cell's_moment_μB": {"PBEsol": 1.2, "r²SCAN": 2.8, "RPBE": 2.1}, "guest's_moment_μB": {"PBEsol": 1.4, "r²SCAN": 3.2, "RPBE": 2.5}, "Bader_charges_and_volumes_in_PBEsol": "Mn +0.08 e and 12.7 Å³", "elastic_dipole_eV": {"PBEsol": [-18.8, -18.8, -18.8, -0.4, -0.4, 0.4], "r²SCAN": [-14.8, -14.8, -14.8, 0.4, 0.4, -0.4], "RPBE": [-15.0, -15.0, -15.0, -0.1, -0.1, 0.1]}, "relaxation_volume_Å3": {"PBEsol": -9.3, "r²SCAN": -7.4, "RPBE": -8.2}}, "saddle": {"structure_in_PBEsol": {"point_group_within_0.04_Å": "m", "in_words": "One Mn has 8 W at 2.63 to 2.78 Å, and lies on a site of W, which in the perfect crystal has 8 neighbours at a mean 2.73 Å. A site of W, which in the perfect crystal has 8 neighbours at a mean 2.73 Å, is empty, with 1 W at 1.68 Å, 6 W at 2.65 to 2.73 Å and 1 Mn at 2.79 Å from its middle. The host's other largest moves are W by 1.07 Å. The largest moments, in μB, are 0.48 on Mn.", "nearest_atoms_Å": ["Mn -0.80 -0.81 0.80", "W -0.21 1.68 0.21", "W 2.31 -0.71 0.75", "W -2.29 0.80 2.29", "W -0.75 -0.71 -2.31", "W -2.34 -2.33 2.34", "W 2.33 2.36 -2.33", "W -2.33 -2.32 -0.79", "W 0.79 -2.32 2.33", "W 0.78 -2.30 -0.78", "W 2.36 -0.75 -2.36", "W 2.37 2.39 0.79", "W -0.79 2.39 -2.37", "W -2.41 0.77 -0.82", "W 0.82 0.77 2.41"]}, "change_in_the_cell's_moment_μB": {"PBEsol": 0.4, "r²SCAN": 2.5, "RPBE": 1.6}, "guest's_moment_μB": {"PBEsol": 0.5, "r²SCAN": 2.9, "RPBE": 1.9}, "Bader_charges_and_volumes_in_PBEsol": "Mn -0.03 e and 12.3 Å³", "elastic_dipole_eV": {"PBEsol": [-19.5, -19.3, -19.5, -2.8, 3.5, 2.8], "r²SCAN": [-15.7, -14.3, -15.7, -2.6, 3.1, 2.6], "RPBE": [-15.8, -15.3, -15.8, -2.5, 3.0, 2.5]}, "relaxation_volume_Å3": {"PBEsol": -9.7, "r²SCAN": -7.6, "RPBE": -8.6}}, "hop": {"largest_moves_between_its_ends": "W by (1.6, -1.5, -1.6) Å", "barrier_eV": {"PBEsol": 1.57, "r²SCAN": 1.94, "RPBE": 1.61}, "migration_dipole_eV": {"PBEsol": [-0.8, -0.5, -0.8, -2.8, 3.5, 2.8], "r²SCAN": [-0.9, 0.5, -0.9, -2.6, 3.1, 2.6], "RPBE": [-0.8, -0.3, -0.8, -2.5, 3.0, 2.5]}, "migration_volume_Å3": {"PBEsol": -0.3, "r²SCAN": -0.2, "RPBE": -0.3}, "slopes_of_the_barrier": {"meV_per_%_of_biaxial_strain": {"(1 1 0), (0 1 -1)": {"PBEsol": 59, "r²SCAN": 57, "RPBE": 54}, "(1 -1 0), (0 1 1)": {"PBEsol": -42, "r²SCAN": -39, "RPBE": -36}, "(1 0 -1)": {"PBEsol": -57, "r²SCAN": -59, "RPBE": -50}, "(1 0 1)": {"PBEsol": 69, "r²SCAN": 52, "RPBE": 59}}, "meV_per_%_of_strain_under_uniaxial_stress": {"[1 0 0], [0 0 1]": {"PBEsol": 4, "r²SCAN": 8, "RPBE": 5}, "[0 1 0]": {"PBEsol": 1, "r²SCAN": -10, "RPBE": -2}}}, "classical_rates_with_an_assumed_prefactor_of_1e13_per_s": {"at_400_°C": {"log10_of_hops_per_s": {"PBEsol": 1.2, "r²SCAN": -1.5, "RPBE": 0.9}, "factor_at_1_GPa_of_pressure": {"PBEsol": 1.0, "r²SCAN": 1.0, "RPBE": 1.0}, "range_of_the_methods_in_decades": 2.8}}}, "agreement_of_the_methods": "Each of the defect's volumes and slopes has 3 methods. Of the 7 that aren't close to zero, they differ on the sign of 1 (the uniaxial slope for the barrier on [0 1 0]), and their range is a median 20% of the largest size.", "series_in_PBEsol": {"hydrostatic_pressure": {"volume_change_%": [-1.5, 0.0, 1.5], "pressure_GPa": [5.0, 0.0, -4.67], "lowest_form": {"mean_distance_from_Mn_to_its_7_nearest_W_Å": [2.673, 2.692, 2.713], "mean_distance_from_an_empty_site_of_W_to_its_neighbours_Å": [2.684, 2.7, 2.715]}, "saddle": {"mean_distance_from_Mn_to_its_8_nearest_W_Å": [2.678, 2.692, 2.709], "mean_distance_from_an_empty_site_of_W_to_its_neighbours_Å": [2.56, 2.574, 2.588]}, "barrier_eV": [1.561, 1.57, 1.581]}, "biaxial_strain_on_(1 1 0)_unless_another_is_named": {"strain_%": [-2.0, -1.0, 0.0, 1.0, 2.0], "stress_GPa": [-12.59, -5.97, 0.0, 5.35, 10.14], "volume_change_per_unit_strain": 1.17, "lowest_form": {"plane": ["(1 1 0)", "(1 1 0)", null, "(1 -1 0)", "(1 -1 0)"], "mean_distance_from_Mn_to_its_7_nearest_W_Å": [2.658, 2.674, 2.692, 2.705, 2.718], "mean_distance_from_an_empty_site_of_W_to_its_neighbours_Å": [2.675, 2.688, 2.7, 2.712, 2.725]}, "saddle": {"plane": ["(1 0 1)", "(1 0 1)", null, "(1 0 -1)", "(1 0 -1)"], "mean_distance_from_Mn_to_its_8_nearest_W_Å": [2.667, 2.68, 2.692, 2.707, 2.722], "mean_distance_from_an_empty_site_of_W_to_its_neighbours_Å": [2.551, 2.564, 2.574, 2.585, 2.595]}, "barrier_eV": [1.42, 1.502, 1.57, 1.519, 1.472]}, "uniaxial_stress_along_[1 0 0]_unless_another_is_named": {"strain_%": [-1.0, 0.0, 1.0], "stress_GPa": [-4.45, 0.0, 4.21], "volume_change_per_unit_strain": 0.45, "lowest_form": {"mean_distance_from_Mn_to_its_7_nearest_W_Å": [2.687, 2.692, 2.7], "mean_distance_from_an_empty_site_of_W_to_its_neighbours_Å": [2.694, 2.7, 2.704]}, "saddle": {"direction": ["[1 0 0]", null, "[0 1 0]"], "mean_distance_from_Mn_to_its_8_nearest_W_Å": [2.689, 2.692, 2.7], "mean_distance_from_an_empty_site_of_W_to_its_neighbours_Å": [2.57, 2.574, 2.579]}, "barrier_eV": [1.56, 1.57, 1.565]}}, "run_times": ["PBEsol relaxation and search for lower states of the perfect supercell, in the DFT code (128 atoms): 61 s on 32 vCPUs (AMD EPYC).", "PBEsol relaxation and search for lower states, in the DFT code (127 atoms): 1,335 s on 32 vCPUs (AMD EPYC 9755).", "PBEsol relaxations and searches for lower states under strain of the perfect supercell, in the DFT code, 7 runs (128 atoms): 158 to 885 s each on 32 vCPUs (AMD EPYC, Intel Xeon).", "PBEsol relaxations and searches for lower states under strain, in the DFT code, 3 runs (127 atoms): 2,291 to 5,937 s each on 32 vCPUs (AMD EPYC, Intel Xeon).", "PBEsol saddle search, in the DFT code (127 atoms): 3,035 s on 32 vCPUs (AMD EPYC 9755).", "PBEsol saddle search and search for lower states, in the DFT code (127 atoms): 2,064 s on 32 vCPUs (Intel Xeon).", "PBEsol saddle searches and searches for lower states under strain, in the DFT code, in which at least one calculation stopped for want of memory, 3 runs (127 atoms): 2,056 to 2,906 s each on 32 vCPUs (Intel Xeon).", "PBEsol saddle searches and searches for lower states under strain, in the DFT code, 3 runs (127 atoms): 3,075 to 6,331 s each on 32 vCPUs (AMD EPYC).", "r²SCAN relaxation and search for lower states of the perfect supercell, in the DFT code (128 atoms): 129 s on 32 vCPUs (AMD EPYC).", "r²SCAN relaxation and search for lower states, in the DFT code (127 atoms): 754 s on 32 vCPUs (AMD EPYC).", "r²SCAN saddle search and search for lower states, in the DFT code, in which at least one calculation stopped for want of memory (127 atoms): 838 s on 32 vCPUs (AMD EPYC).", "r²SCAN saddle search and search for lower states, in the DFT code (127 atoms): 1,320 s on 32 vCPUs (AMD EPYC).", "RPBE relaxation and search for lower states of the perfect supercell, in the DFT code (128 atoms): 65 s on 32 vCPUs (AMD EPYC).", "RPBE relaxation and search for lower states, in the DFT code (127 atoms): 604 s on 32 vCPUs (AMD EPYC).", "RPBE saddle search and search for lower states, in the DFT code (127 atoms): 1,847 s on 32 vCPUs (Intel Xeon)."]}